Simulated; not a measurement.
{"formula": "SrHI", "space_group": "P4/nmm", "property": "Seebeck coefficient against doping and temperature", "of": {"carriers": "electrons"}, "method": {"name": "Boltzmann equation at a constant relaxation time, on r²SCAN's bands with spin–orbit coupling and without rVV10", "program": "The DFT code and BoltzTraP2 26.3.1", "known_error": "In our only tests with gaps over 1 eV in r²SCAN, on three oxides and TiCoSb, whose gaps reach 2.2 eV, it fell short of all 14 measured coefficients, typically by a third. Our checks add no k-points between the lines that a note describes, so a value can occasionally be off by several times what they show, above all where many bands cross near an edge, as in a supercell."}, "notes": ["Each mass is that of one parabolic band with as many electrons and the same conductivity or Seebeck coefficient.", "The values without an axis are for grains of all orientations side by side.", "While one sign of carrier conducts, the coefficient depends on how the relaxation time changes with energy, and not on its length. The second set of values has scattering in proportion to the density of states, which in doped crystals missed measurements by more, nearly always falling short, and sometimes had the wrong sign.", "Doping only moves the Fermi level in the static crystal's bands, which is crude at 10²¹ per cm³. Phonon drag and polarons are left out, and whether the crystal can be so doped or so heated isn't calculated.", "The remaining notes are on the crystal's structure and ground state.", "The gap in r²SCAN+rVV10 is typically 20 to 30% too narrow, by our tests.", "With spin–orbit coupling a gap in r²SCAN+rVV10 is usually too narrow, so it needn't be nearer the real one than the gap without."], "caution": "Some of these results are doubtful; see the notes after them.", "values": {"net_doping_per_cm3": [1e+18, 1e+19, 1e+20, 1e+21], "seebeck_coefficient_microvolt_per_K": {"300 K": [-485, -292, -125, -41], "600 K": [-589, -392, -206, -82], "900 K": [-656, -458, -267, -120]}, "seebeck_coefficient_with_scattering_by_density_of_states_microvolt_per_K": {"300 K": [-415, -225, -82, 10], "600 K": [-519, -323, -144, -9], "900 K": [-577, -379, -189, -35]}, "seebeck_coefficient_by_axis_microvolt_per_K": {"a": {"300 K": [-492, -298, -129, -39], "600 K": [-593, -396, -209, -76], "900 K": [-655, -457, -265, -109]}, "c": {"300 K": [-474, -281, -119, -45], "600 K": [-581, -384, -201, -94], "900 K": [-657, -460, -271, -139]}}, "conductivity_over_relaxation_time_1e18_per_ohm_m_s": {"300 K": [0.061, 0.61, 5.8, 46], "600 K": [0.057, 0.56, 5.5, 44], "900 K": [0.051, 0.51, 5.0, 41]}, "conductivity_over_relaxation_time_by_axis_1e18_per_ohm_m_s": {"a": {"300 K": [0.056, 0.56, 5.6, 47], "600 K": [0.054, 0.54, 5.3, 43], "900 K": [0.049, 0.49, 4.8, 39]}, "c": {"300 K": [0.072, 0.71, 6.3, 46], "600 K": [0.062, 0.61, 5.8, 46], "900 K": [0.055, 0.55, 5.3, 45]}}, "fermi_level_above_the_conduction_band_bottom_eV": {"300 K": [-0.08, -0.01, 0.08, 0.31], "600 K": [-0.21, -0.09, 0.04, 0.29], "900 K": [-0.38, -0.2, -0.01, 0.26]}, "conductivity_mass_in_electron_masses": {"300 K": [0.46, 0.46, 0.48, 0.61], "600 K": [0.5, 0.5, 0.51, 0.64], "900 K": [0.55, 0.55, 0.57, 0.69]}, "seebeck_mass_in_electron_masses": {"300 K": [0.94, 0.95, 1.0, 1.4], "600 K": [1.0, 1.1, 1.1, 1.4], "900 K": [1.2, 1.2, 1.2, 1.5]}, "highest_power_factor_over_relaxation_time_1e10_W_per_m_K2_s": {"300 K": 9.1, "600 K": 30, "900 K": 59}, "doping_at_that_power_factor_per_cm3": {"300 K": 1e+20, "600 K": 1e+21, "900 K": 1e+21}, "seebeck_coefficient_at_that_power_factor_microvolt_per_K": {"300 K": -123, "600 K": -82, "900 K": -120}, "with_a_coefficient_of_at_least_100_microvolt_per_K": {"highest_power_factor_over_relaxation_time_1e10_W_per_m_K2_s": {"600 K": 28}, "doping_at_that_power_factor_per_cm3": {"600 K": 6e+20}, "seebeck_coefficient_at_that_power_factor_microvolt_per_K": {"600 K": -100}}, "gap_of_these_bands_eV": 3.57}, "structure": {"origin_choice": 2, "cell": {"a": 4.303, "c": 8.381}, "sites": [["Sr", "2c", 0.25, 0.25, 0.1551], ["H", "2a", 0.75, 0.25, 0], ["I", "2c", 0.25, 0.25, 0.6678]], "relaxed_in": "r²SCAN+rVV10", "starting_structure": "a calculated one from the Materials Project"}, "ground_state": {"method": "r²SCAN+rVV10", "program": "dft", "energy_above_hull_meV_per_atom": 0, "magnetic_order": "none"}, "notes_on_the_results": {"notes": ["The bands have a gap of 3.57 eV, against a gap of 3.71 eV without spin–orbit coupling.", "Within 0.3 eV of their bottom, the conduction bands have minima at M (one valley, shared by 2 bands) and at Z (one valley, 0.03 eV higher). Valleys with a barrier of under 15 meV between them count as one. Where two bands cross, the interpolation can make the crossing look like a valley.", "The sums count the calculated bands' states within 1.2 eV of the band edges, with BoltzTraP2's limit on the Fermi function's argument (fd._FD_XMAX) set to 60. For the second set, our script finds the mean squared velocity at each energy in bins of 0.005 meV, on up to eight randomly shifted k-meshes.", "BoltzTraP2 interpolated the bands from 408 k-points that symmetry leaves distinct, and misses further points near the edges by about 1 meV. The crystal's lattice planes lie up to 8.4 Å apart, so each k-point near a band edge was put on a line of 12 across the zone, at right angles to those planes. As a check, the sums were repeated with lines of half as many, and with a Fourier series that is smoother from one line to the next, each time with other random shifts. That changes the given tables of Seebeck coefficients and conductivities by 3% or less, with a coefficient's size taken as at least 86 μV/K and at most 500.", "The highest power factor is sought among the dopings of 10¹⁷ to 10²¹ per cm³ that give the coefficient the carriers' own sign, and leave the Fermi level within 0.5 eV of the gap. At 600 and 900 K it is still rising at one of those limits. At 600 K its coefficient is under 100 μV/K in size, so the carriers' own conduction of heat would leave a poor thermoelectric."]}, "run_times": {"this_property": ["r²SCAN single point, 2 runs (6 atoms): 5 s (216 k-points) and 7 s (64 k-points) on 4 vCPUs (AMD EPYC).", "r²SCAN single point with band energies, 2 runs (6 atoms, 64 k-points): 6 s (bands at 19 k-points) and 7 s (bands at 64 k-points) on 4 vCPUs (AMD EPYC).", "r²SCAN+SOC single point with band energies (6 atoms, 64 k-points, bands at 32 k-points): 15 s on 4 vCPUs (AMD EPYC).", "r²SCAN+SOC single point with band energies, 2 runs (6 atoms, 64 k-points): 5 s (bands at 46 k-points) and 14 s (bands at 90 k-points) on 16 vCPUs (AMD EPYC).", "r²SCAN+SOC single point with band energies, 2 runs (6 atoms, 64 k-points, bands at 139 k-points): 36 to 56 s each on 4 vCPUs (Intel Xeon).", "BoltzTraP2, band interpolation and Boltzmann transport, 3 runs (6 atoms, 7 bands): from 13 s to 17 s (both of those: 408 irreducible k-points) on 4 vCPUs (AMD EPYC), summing to 47 s.", "BoltzTraP2, band interpolation and search for valleys (6 atoms, 7 bands, 136 irreducible k-points): 3 s on 4 vCPUs (AMD EPYC).", "Together these used 17 vCPU-minutes."]}}